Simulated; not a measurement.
{"material": "rutile TiO₂ with 2 Ga for Ti and 1 O vacancy in 8 formula units, in the lowest arrangement found, as a (001) film at −2% biaxial strain", "wanted": "its permittivity, soft modes and gap, as a capacitor's dielectric", "series": ["rutile TiO₂ with 2 M for Ti and 1 O vacancy in 8 formula units, in the lowest arrangement found, as a (001) film at −2% biaxial strain: M changes", "rutile TiO₂ with 2 Ga for Ti and 1 O vacancy in 8 formula units, in the lowest arrangement found, as a (hkl) film at −2% biaxial strain: the film's plane changes", "rutile TiO₂ with 2 Ga for Ti and 1 O vacancy in 8 formula units, in the lowest arrangement found, as a (001) film under biaxial strain: the strain changes"], "method": "Plane-wave PAW DFT in VASP 6.6.1 (a patched build, r10), at 0 K and without spin, in a neutral periodic cell, Ti₆Ga₂O₁₅. It has a cutoff of 600 eV, mostly the GW potentials, a correction for Pulay stress, and 16 k-points, moved a quarter of a step off Γ. The learned potential PET-MAD relaxed all 16 distinct arrangements of the added and missing atoms, and the film keeps the stress-free cell's. It then searched for distortions from 33 shaken starts, and PBEsol relaxed its lowest minimum. The arrangements had two searches, of which the second and longer favoured symmetric ones, and replaced the first only if PBEsol put it 3 meV per formula unit lower. As the cell repeats, its added Ga atoms form endless rows of sites under 4.7 Å apart. Each functional relaxed the atoms and the lattice itself, and went on downhill wherever a vibration at Γ was unstable, alone or with a strain, whose stiffness was taken from the learned potential. So only distortions with this cell's period were tried. The film is a bulk cell with no surfaces, which can stretch and shear out of its plane. Its strain is counted from the stress-free cell's lattice in the same functional, with the shear that its dopants' order gives it, and is positive in tension. Force constants are by central differences: along all 66 directions in PBEsol, and along the soft and polar ones (13 in r²SCAN+rVV10 and 13 in the LDA) in the others, with PBEsol's between the rest. Optical permittivities and Born charges are by perturbation theory, which VASP doesn't have for meta-GGAs. So each permittivity that is labelled r²SCAN+rVV10 has that functional's structure and forces, but PBEsol's optical part and Born charges on that structure. For fields of 1 MV/cm, the atoms are relaxed at fixed strain under the field's forces on their zero-field Born charges, with the symmetry that the field leaves. Gaps are on a finer mesh through Γ. A hybrid's is for the r²SCAN+rVV10 structure, as PBEsol's gap there plus the hybrid's change from it on a coarse mesh. The dielectric-dependent hybrid is PBE0 with its share of exact exchange set to 1 over PBEsol's mean optical permittivity there. In r²SCAN+rVV10 the force on an atom of Ga has a numerical ripple as it crosses the real-space grid. That was measured by sliding the whole crystal rigidly, at one k-point, and taken off the force constants, though some of it remains in the structure and in the values in a field. ", "definitions": "Permittivities are relative and at fixed strain, for one domain with classical ions at 0 K, and have no part from moving walls, hopping defects or carriers. a, b and c are the conventional axes of the ideal rutile structure, as this cell deforms them. Where it shears them, values along a, b and c are along the three perpendicular directions that lie nearest to them. A mean is a third of the trace. A numerical range is for every force constant being 0.1 eV/Å² stiffer or softer, and a permittivity is given as over a value where a direction that carries a dipole is too flat to resolve. The permittivity between two fields is the change in electric displacement over the change in field, each applied to the relaxed cell. An axis's soft mode is the lowest transverse vibration that gives at least a tenth of the ions' permittivity along it, or else the one that gives most. Where several give about a tenth, a slight change in the forces can change which that is. Even with no strain, a film's plane can split equal vibrations, and so their share. A negative frequency is an imaginary one. A polar distortion is one that allows a polarisation which the ions on their ideal sites wouldn't, and may be only a dopant's off-centring. Shifts are from the nearest ideal sites, less the anions' mean shift. Their polarisation has no part from the electrons, and includes that of the atoms that move around a dopant or vacancy, which isn't ferroelectricity. Space groups hold within 0.012 Å, and coordinations are Hoppe's effective ones. A cell's framework is the bonds of the cations on Ti's sites, up to 1.3 times each one's mean length. The cell counts as its phase while it keeps most of the ideal framework's bonds, gains few others, and keeps roughly its shape, so it may be tilted, distorted, or rebuilt around a dopant.", "known_errors": ["Against measurements, where the first method is judged by marks that were set beforehand. In these checks alone, a cell with any polar distortion counts as having a 1/ε of 0, since none of the measured crystals is ferroelectric.", "1/ε of rutile, anatase, SnO₂ and GeO₂ at room temperature, in r²SCAN+rVV10, PBEsol and the LDA: 7 values are off by a mean 27%, 31% and 21%, or with signs −23%, −31% and −19% (mark 20%). That misses.", "1/ε of rutile, titanates and BaZrO₃ under 50 K, in r²SCAN+rVV10, PBEsol and the LDA: 6 values are off by a mean 32%, 49% and 31%, or with signs −27%, −49% and −2.7% (mark 20%). That misses.", "1/ε between undoped oxides or their axes, in r²SCAN+rVV10, PBEsol and the LDA: 20 changes are off by 23%, 24% and 26% of their mean size (mark 50%); the sign is right in 20, 20 and 20 of 20 (mark 80%). That passes. Scored again afterwards, with each polar cell's own permittivity: 20 changes are off by 24%, 26% and 26% of their mean size; the sign is right in 20, 19 and 20 of 20.", "1/ε with doping or alloying, in rutile, perovskites and MgO, where Al in rutile has only a sign, in r²SCAN+rVV10, PBEsol and the LDA: 7 changes are off by 132%, 122% and 136% of their mean size (mark 50%); the sign is right in 8, 5 and 7 of 10 (mark 80%). That misses. Scored again afterwards, with each polar cell's own permittivity: 7 changes are off by 62%, 72% and 63% of their mean size; the sign is right in 8, 6 and 7 of 10.", "Anatase's soft mode under strain, with no measurement on strained rutile, in r²SCAN+rVV10, PBEsol and the LDA: 3 changes are off by 113%, 121% and 62% of their mean size (mark 50%); the sign is right in 3, 3 and 3 of 3 (mark 100%). That misses.", "SrTiO₃'s permittivity between ±1 MV/cm at room temperature, from a fit that is probably extrapolated, and which of two directions in rutile a field lowers more, in r²SCAN+rVV10, PBEsol and the LDA: 1 value is off by 39%, 54% and 17%, or with signs 39%, 54% and 17% (mark 30%); the sign is right in 1, 1 and 1 of 1 (mark 100%). That misses.", "Undoped oxides' soft modes at room temperature, in r²SCAN+rVV10, PBEsol and the LDA: 11 values are off by a mean 17%, 27% and 15%, or with signs −14%, −27% and −9% (mark 15%). That misses.", "Lattice constants from rutile to RuO₂, IrO₂ and SnO₂, in r²SCAN+rVV10, PBEsol and the LDA: 6 changes are off by 10%, 17% and 16% of their mean size (mark 20%); the sign is right in 6, 6 and 6 of 6 (mark 100%). That passes.", "Undoped oxides' lattice constants at room temperature, in r²SCAN+rVV10, PBEsol and the LDA: 12 values are off by a mean 0.2%, 0.3% and 1.2%, or with signs −0.2%, −0.3% and −1.2% (mark 0.5%). That passes.", "Undoped oxides' optical permittivity, which for the first method is PBEsol's on its structure, in r²SCAN+rVV10, PBEsol and the LDA: 7 values are off by a mean 15%, 16% and 15%, or with signs 15%, 16% and 15% (mark 10%). That misses.", "Undoped oxides' gaps, mostly optical ones, in HSE06, the dielectric-dependent hybrid, r²SCAN+rVV10, PBEsol and the LDA: 18 values are off by a mean 8%, 6%, 29%, 42% and 40%, or with signs −2.6%, 3.0%, −29%, −42% and −40% (mark 10%); 11 changes are off by 38%, 20%, 38%, 48% and 43% of their mean size (mark 50%); the sign is right in 10, 11, 10, 9 and 10 of 11 (mark 80%). That passes.", "Undoped rutile TiO₂ is much too soft here. Its permittivity in r²SCAN+rVV10 is about 270 along a and 440 along c, against a measured 90 and 167 at room temperature, and 115 and 251 at 4 K (Samara and Peercy). So it probably turns polar too readily with strain or dopants. In PBEsol even the stress-free crystal distorts, by its vibration at (½, ½, ¼), which the real one doesn't.", "A ferroelectric cell's permittivity is that of one frozen domain. So a dopant or strain that makes it more polar can lower it here, and yet raise it at room temperature, by bringing the Curie point nearer. No such permittivity has a check against measurements.", "A finer k-mesh moved a soft mode's force constant by up to 0.1 eV/Å² in rutile, anatase and SrTiO₃, which is about 3% of a permittivity of 100, and 30% of one of 1,000. Equivalent axes can differ by as much. Four cases were repeated whole on finer meshes, which moved their gaps by under 1%.", "In the first 63 repeats in Quantum ESPRESSO, with other potentials, PBEsol's 1/ε differed by a median 3%. Soft crystals differed more: KTaO₃'s permittivity was about 330 here and 2,500 there, and BaO's 109 and 75.", "A doped cell is one arrangement, and not an average over them. So the arrangement, and the cell's shape, can decide the sign of a change, and of a trend with the share.", "The learned potential slightly favours polar forms. Of the first 135 cells that were searched again from another seed, two ended lower, by 1 and 4 meV per formula unit. "], "doubts": ["Some of these results are doubtful; see the notes after them."], "static_permittivity_normal_to_the_film": {"r²SCAN+rVV10": 53.8, "PBEsol": 58.5}, "principal_static_permittivities": {"r²SCAN+rVV10": [51.8, 74.7, 193], "PBEsol": [54.9, 77.7, 124]}, "normal to the film": {"static_permittivity's_numerical_range": {"r²SCAN+rVV10": [53.0, 54.7], "PBEsol": [57.4, 59.7]}, "permittivity_between_fields_of_±1_MV_per_cm": {"r²SCAN+rVV10": 53.9, "PBEsol": 58.4}, "polarisation_gained_in_each_field_uC_per_cm2": {"r²SCAN+rVV10": [4.62, 4.75], "PBEsol": [4.99, 5.18]}, "energy_stored_in_each_field_J_per_cm3": {"r²SCAN+rVV10": [2.28, 2.37], "PBEsol": [2.47, 2.59]}}, "its_share_of_the_ions'_permittivity": {"r²SCAN+rVV10": [0.49, 0.49, 0.19], "PBEsol": [0.2, 0.33, 0.21]}, "the_cell's_lowest_and_highest_optical_vibration_per_cm": {"PBEsol": [58, 840]}, "gap_eV": {"r²SCAN+rVV10": 2.44, "PBEsol": 2.04, "HSE06": 3.69, "dielectric-dependent hybrid": 3.51}, "dielectric-dependent_hybrid's_share_of_exact_exchange": 0.153, "space_group": {"r²SCAN+rVV10": "Cm, whose arrangement is itself polar", "PBEsol": "P1, with a polar distortion", "LDA": "Cm, whose arrangement is itself polar"}, "a_b_c_A": {"r²SCAN+rVV10": [4.49, 4.49, 3.018], "PBEsol": [4.501, 4.505, 3.012]}, "angles_deg": {"r²SCAN+rVV10": [89.9, 89.9, 88.2], "PBEsol": [89.9, 89.9, 88.1]}, "volume_per_formula_unit_A3": {"r²SCAN+rVV10": 30.4, "PBEsol": 30.52}, "polarisation_of_the_ions'_shifts_by_formal_charges_uC_per_cm2": {"r²SCAN+rVV10": 12.3, "PBEsol": 13.6}, "as_a_film": {"energy_over_the_stress-free_cell_meV_per_formula_unit": {"r²SCAN+rVV10": 25.6, "PBEsol": 23.6}}, "what_explains_them_in_r²SCAN+rVV10": {"by_element": {"Ga": {"shortest_bond_A": 1.869, "coordination": 5.0, "largest_shift_A": 0.34}, "Ti": {"shortest_bond_A": 1.754, "coordination": 5.7, "largest_shift_A": 0.31}, "O": {"largest_shift_A": 0.24}}, "framework's_bonds": {"ideal": 45, "lost": 0, "new": 0}, "cations_on_the_sites_beside_each_anion_vacancy": ["Ga Ga Ti"], "valence_edge": {"elements'_shares": {"O": 0.99}}}, "changes": {"from": "rutile TiO₂ with 2 Ga for Ti and 1 O vacancy in 8 formula units, in the lowest arrangement found, as a (001) film at 0% biaxial strain", "1000 over the static permittivity normal to the film": {"r²SCAN+rVV10": 0.3, "PBEsol": 0.2, "methods_agree_on_the_sign": "too close to tell"}, "the permittivity between fields of ±1 MV/cm normal to the film": {"r²SCAN+rVV10": -0.7, "PBEsol": -0.8, "methods_agree_on_the_sign": "too close to tell"}, "the gap, in eV": {"r²SCAN+rVV10": -0.01, "PBEsol": -0.03, "HSE06": 0.0, "dielectric-dependent hybrid": -0.03, "methods_agree_on_the_sign": "too close to tell"}}, "r²SCAN+rVV10_structure": {"cell_A": [[4.561, 4.56, 0.017], [4.417, -4.417, 0.0], [-4.492, -0.074, -6.044]], "fractional_positions": {"Ga": "0.3849 0.8614 0.7228; 0.9436 0.9987 0.9974", "Ti": "0.1385 0.6272 0.2543; 0.8800 0.3865 0.7730; 0.2669 0.2485 0.4969; 0.6722 0.1432 0.2863; 0.7661 0.7505 0.5010; 0.4941 0.4970 0.9941", "O": "0.3679 0.1758 0.7477; 0.3679 0.5719 0.7477; 0.0515 0.7458 0.4915; 0.4500 0.7423 0.4846; 0.1227 0.3133 0.2416; 0.1227 0.9284 0.2416; 0.1961 0.5001 0.0001; 0.8798 0.0711 0.7549; 0.8798 0.6837 0.7549; 0.5616 0.2523 0.5046; 0.9586 0.2548 0.5096; 0.6160 0.4237 0.2462; 0.6559 0.0006 0.0013; 0.6160 0.8225 0.2462; 0.8022 0.5008 0.0017"}}, "notes_on_the_results": {"doubts": ["The cell has a polar distortion in PBEsol but not in r²SCAN+rVV10 and the LDA, so their static permittivities may lie on opposite sides of a polar instability.", "In PBEsol the cell is polar, so its permittivity may be a frozen ferroelectric's, and far from that at room temperature."]}, "run_times": ["a search with the learned potential PET-MAD, 2 runs (23 atoms): 68 to 77 s each on 16 vCPUs (AMD EPYC, Intel Xeon).", "a search with the learned potential PET-MAD (23 atoms): 175 s on 32 vCPUs (AMD EPYC).", "PBEsol relaxation in VASP, 10 runs (23 atoms): 170 to 576 s each on 16 vCPUs (AMD EPYC, Intel Xeon).", "PBEsol forces on displaced atoms in VASP, 20 runs (23 atoms): 549 to 1,395 s each on 16 vCPUs (AMD EPYC, Intel Xeon).", "r²SCAN+rVV10 relaxation in VASP, 4 runs (23 atoms): 1,255 to 1,776 s each on 16 vCPUs (AMD EPYC).", "PBEsol permittivity and Born charges by perturbation theory in VASP, 4 runs (23 atoms): 714 to 1,262 s each on 16 vCPUs (AMD EPYC, Intel Xeon).", "r²SCAN+rVV10 forces on displaced atoms in VASP, 13 runs (23 atoms): 464 to 1,216 s each on 16 vCPUs (AMD EPYC, Intel Xeon).", "r²SCAN+rVV10 forces on a crystal that slides across the grid in VASP, 3 runs (23 atoms): 690 to 981 s each on 16 vCPUs (AMD EPYC).", "r²SCAN+rVV10 relaxation under constant forces in VASP, 6 runs (23 atoms): 1,378 to 1,946 s each on 16 vCPUs (AMD EPYC).", "PBEsol relaxation under constant forces in VASP, 4 runs (23 atoms): 232 to 706 s each on 16 vCPUs (AMD EPYC).", "LDA relaxation in VASP, 2 runs (23 atoms): 570 to 571 s each on 16 vCPUs (AMD EPYC).", "LDA forces on displaced atoms in VASP, 3 runs (23 atoms): 411 to 1,053 s each on 16 vCPUs (AMD EPYC, Intel Xeon).", "LDA permittivity and Born charges by perturbation theory in VASP, 2 runs (23 atoms): 772 to 905 s each on 16 vCPUs (AMD EPYC).", "LDA relaxation under constant forces in VASP, 4 runs (23 atoms): 247 to 398 s each on 16 vCPUs (AMD EPYC, Intel Xeon).", "r²SCAN+rVV10 levels on a fine mesh in VASP (23 atoms): 690 s on 16 vCPUs (AMD EPYC).", "PBEsol levels on a fine mesh in VASP, 3 runs (23 atoms): 160 to 284 s each on 16 vCPUs (AMD EPYC, Intel Xeon).", "LDA levels on a fine mesh in VASP (23 atoms): 198 s on 16 vCPUs (AMD EPYC).", "HSE06 single point in VASP, 2 runs (23 atoms): 439 to 617 s each on 32 vCPUs (AMD EPYC).", "dielectric-dependent hybrid single point in VASP (23 atoms): 649 s on 32 vCPUs (AMD EPYC)."]}